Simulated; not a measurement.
{"formula": "CeRu4Sb12", "space_group": "Im-3", "property": "relaxed structure and ground state", "method": {"name": "revPBE+D3", "program": "dft", "in_general": "The crystal is relaxed with density functional theory in a plane-wave PAW code, using revPBE+D3, with spin. That is revPBE, a GGA functional, with the D3(BJ) correction for dispersion forces. DFT starts from a learned potential's guess (PET-MAD or PET-OMat) where that lies near the starting structure, and from the starting structure too where the guess goes far. A few collinear magnetic orders are tried wherever a moment survives, and the relaxation keeps the starting symmetry unless such an order lowers it. All this is at 0 K, for perfectly ordered crystals, without zero-point energy, spin–orbit coupling or a Hubbard U."}, "notes": ["Ce's 4f electrons are in the valence. Functionals often place such levels poorly, and we haven't tested revPBE+D3 on them."], "values": {"volume_Å3_per_atom": 22.94, "density_g_per_cm3": 8.54, "formation_energy_eV_per_atom": -0.362, "band_gap_eV": 0.19, "least_direct_gap_eV": 0.19, "magnetic_order": "antiferromagnetic", "net_spin_moment_μB_per_formula_unit": 0.0, "largest_atomic_spin_moment_μB": 0.6}, "structure": {"cell": {"a": 9.205}, "sites": [["Ce", "2a", 0, 0, 0], ["Ru", "8c", 0.25, 0.25, 0.25], ["Sb", "24g", 0, 0.1571, 0.3404]], "relaxed_in": "revPBE+D3", "starting_structure": "a calculated one from the Materials Project", "before_relaxation": {"space_group": "Im-3", "cell": {"a": 9.377}, "sites": [["Ce", "2a", 0, 0, 0], ["Ru", "8c", 0.25, 0.25, 0.25], ["Sb", "24g", 0, 0.158, 0.3383]]}}, "notes_on_the_results": {"notes": ["Relaxed CeRu₄Sb₁₂: space group Im-3, 17 atoms in the primitive cell, 22.94 Å³ per atom, 8.54 g/cm³", "Neighbours: Ce has 12 Sb at 3.45 Å [distorted icosahedron]. Ru has 6 Sb at 2.59 Å [octahedron, angles 84 to 96°]. Sb has 2 Ru at 2.59 Å (125° apart), 2 Sb at 2.89 and 2.94 Å and 1 Ce at 3.45 Å. The shortest Ce–Ru distance is 3.99 Å.", "Formation energy: −0.362 eV per atom, from fcc Ce (space group Fm-3m), hcp Ru (space group P6_3/mmc) and rhombohedral Sb (space group R-3m).", "Magnetism: antiferromagnetic, with no net moment. Spins are opposed in all of the Ce–Ce pairs at 7.97 Å and in none at 9.21 Å. The spins form alternating (100) layers, 4.6 Å apart. The moments within atomic spheres, whose radii are about 0.4 of each atom's shortest bond and so grow with it, are Ce ±0.60 μB.", "This is the lowest state found from five collinear starts. On the structure relaxed from parallel spins, rougher runs with fewer k-points give the states these energies in meV per Ce, by the share of Ce–Ce pairs that are opposed: this order (all at 7.97 Å), −6.5; half at 7.97 Å, −4.2; no moments, 0. With the full k-points, and relaxed only where that promised a gain, this state lies 8.0 meV per Ce below the state without moments. This order promised next to none, so its structure is the one to which the parallel start relaxed.", "Band gap (revPBE+D3): 0.19 eV, direct. That is in the zone of the magnetic cell, which is twice as large as the crystal's primitive cell and folds its bands."]}, "run_times": {"this_calculation": ["revPBE+D3 single point, 10 runs: from 6 s (17 atoms, 32 k-points, light settings) to 1.7 min (17 atoms, 3×3×3 k-mesh, spin-polarised) on 4 vCPUs, summing to 5.6 min.", "revPBE+D3 single point, 7 runs (spin-polarised): from 38 s (17 atoms, 3×3×3 k-mesh) to 7.1 min (34 atoms, 16 k-points, light settings) on 16 vCPUs, summing to 17 min.", "revPBE+D3 relaxation, 4 runs (17 atoms, 5×5×5 k-mesh, spin-polarised): from 67 s (2 steps) to 97 s (6 steps) on 16 vCPUs, summing to 5.4 min.", "revPBE+D3 single point with band energies, 4 runs (34 atoms, 54 k-points, spin-polarised): from 60 s (bands at 2 k-points) to 2.5 min (bands at 15 k-points) on 16 vCPUs, summing to 7.1 min.", "s-dftd3, D3 dispersion energies at several volumes (17 atoms): 1 s on 4 vCPUs (Intel Xeon).", "Together these used 8.2 vCPU-hours."]}}